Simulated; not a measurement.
{"formula": "C8H12N2O8Zn", "space_group": "P2_1/c", "property": "Bader charges", "method": {"name": "r²SCAN+rVV10, with Bader's analysis of the density", "program": "our DFT code", "known_error": "In our tests on over 100 crystals, our DFT code's and VASP's mean charges of an element differed by 0.01 e in the median, and by about 0.3 e at most, in perchlorates, where our DFT code's match a calculation with all the electrons."}, "notes": ["Sites are numbered by element in the order of the structure's list, and are given only where an element's atoms differ by 0.05 e or more.", "A Bader charge is not an oxidation state: in a salt it's usually smaller, and in an alloy it also counts how the atoms share the space.", "Our own script averages the atoms' charges, and gives any maximum of the density on a bond between two like atoms of a non-metal or metalloid to those atoms.", "The remaining notes are on the crystal's structure and ground state.", "The gap in r²SCAN+rVV10 is typically 20 to 30% too narrow, by our tests."], "values": {"mean_charges_e": {"N": -1.32, "H": 0.47, "Zn": 1.39, "C": 0.71, "O": -1.27}, "charges_of_unlike_sites_e": {"H1": 0.64, "H2": 0.64, "H3": 0.64, "H4": 0.14, "H5": 0.64, "H6": 0.15, "C1": 0.86, "C2": 0.88, "C3": 0.54, "C4": 0.56}, "mean_basin_volumes_Å3": {"N": 12.7, "H": 2.9, "Zn": 8.9, "C": 8.7, "O": 17.5}}, "structure": {"cell": {"a": 7.082, "b": 11.042, "c": 10.085, "beta": 134.88}, "sites": [["N", "4e", 0.3166, 0.003, 0.0114], ["H", "4e", 0.1271, 0.1451, 0.2611], ["H", "4e", 0.1448, 0.7095, 0.6802], ["H", "4e", 0.2636, 0.6073, 0.8275], ["H", "4e", 0.2869, 0.1872, 0.9604], ["H", "4e", 0.3781, 0.1289, 0.2952], ["H", "4e", 0.3807, 0.6818, 0.5615], ["Zn", "2a", 0, 0, 0], ["C", "4e", 0.0069, 0.072, 0.4377], ["C", "4e", 0.1309, 0.5482, 0.005], ["C", "4e", 0.3815, 0.1034, 0.977], ["C", "4e", 0.4351, 0.6004, 0.5349], ["O", "4e", 0.0145, 0.159, 0.362], ["O", "4e", 0.1843, 0.1413, 0.1957], ["O", "4e", 0.2265, 0.6282, 0.7161], ["O", "4e", 0.2882, 0.6066, 0.0109]], "relaxed_in": "r²SCAN+rVV10", "starting_structure": "a measured one from the Crystallography Open Database"}, "ground_state": {"method": "r²SCAN+rVV10", "program": "our DFT code", "energy_above_hull_meV_per_atom": 201, "magnetic_order": "none"}, "notes_on_the_results": {"notes": ["The remaining notes are on the crystal's structure and ground state.", "Its volume ends 5% smaller than in the measured structure from which it began. The calculation leaves out thermal and zero-point expansion."]}, "run_times": {"this_property": ["Our DFT code, r²SCAN+rVV10 single point with Bader charges (62 atoms, 72 k-points): 48 s on 16 vCPUs (AMD EPYC)."]}}